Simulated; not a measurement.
{"material": "amorphous SiO₂/largely crystalline HfO₂ with an oxide layer of 75% Al and 25% Ga", "family": "dipole layers between amorphous silica and largely crystalline hafnia", "design": {"dopant": "Ga", "codopant": "Al", "share": 75}, "added_cations_1e14_per_cm2": {"Al": 5.44, "Ga": 1.81}, "method": "Learned potentials made this structure. NEP89 quenched the two films, and PET-MAD relaxed them, and then, with every mass set to 25 u, melted the middle of the stack at 5000 K, held it at 3200 K for 4.5 ps, cooled it to 1400 K in 9 ps and then to 100 K, and relaxed it. r²SCAN at 500 eV (PAW, Γ point, dipole correction) then relaxed it for up to 12 steps, towards 0.12 eV/Å. Atoms tagged 0 stayed where the potentials put them, and those tagged 2 moved as one body. The undoped stacks' and crystalline oxides' values were calculated beforehand in the DFT code, with the same PAW files. A threshold shift is the vacuum step of a blank, which is the same stack with a layer of HfO₂, less this stack's.", "check_against_measurements": "This method missed its check: for six elements, differences between mean shifts were 0.32 V off, where 0.25 was allowed and predicting no change gives 0.44. That supports a large change's direction, and not its size. The other quantities are unchecked. Measured with Al alone, in other stacks: +40 mV for each 10¹⁴/cm² (Suarez-Segovia et al., IEEE Electron Device Letters), and +0.12 V for 0.56 nm of its oxide (Zheng et al., IEEE Transactions on Electron Devices, 2022). No measured shift was compared for Ga.", "limits": "There is no silicon channel, gate metal or fixed charge, and the layer was put at the interface by hand. The potentials have no explicit long-range electrostatics. PET-MAD's energies favour large dipoles more than r²SCAN's do, so it probably exaggerates differences between layers. The slab's free faces can set its gap. The melt's height is fixed by an assumed volume for each oxide, which the added thickness mostly repeats.", "note": "This is one small glass. Its step scatters from glass to glass by 0.6 to 1.2 V, depending on the layer, so only the mean of many is a prediction. A state's shares are as the DFT code divides it among the atoms, and another division would give other shares.", "zero_of_the_shifts": "The blank only adds HfO₂ to HfO₂, which should shift nothing, yet its vacuum step lies 0.26 ± 0.05 V from that of the stack with no layer, for an unknown cause. So the zero of these shifts is unsure by about that much, and those from the blank were mostly more negative than the measured ones.", "threshold_shift_of_all_cells_V": {"mean": 0.193, "standard_error": 0.076, "cells": 128, "mean_from_the_stack_with_no_layer": 0.458}, "r2SCAN": {"vacuum_step_hafnia_less_silica_eV": -2.946, "slab_gap_eV": 3.731, "highest_filled_state_shares": {"O": 0.97, "Si": 0.03, "Hf": 0.0, "Al": 0.0, "Ga": 0.0}, "lowest_empty_state_shares": {"O": 0.4, "Si": 0.0, "Hf": 0.6, "Al": 0.0, "Ga": 0.0}, "threshold_shift_V": 1.484, "largest_force_left_eV_per_angstrom": 0.059, "dopants": {"Al": {"effective_coordination_number": 4.04, "oxygen_bond_angstrom": 1.772, "share_of_its_oxygens_on_Si": 0.44, "share_of_its_oxygens_on_Hf": 0.44}, "Ga": {"effective_coordination_number": 3.85, "oxygen_bond_angstrom": 1.842, "share_of_its_oxygens_on_Si": 0.25, "share_of_its_oxygens_on_Hf": 0.62}}, "Si_O_Si_bridges": 42, "oxygens_on_one_Si": 12, "O_O_bonds": 0}, "structure_from_the_learned_potentials": {"cell_angstrom": [10.5, 10.5, 28.0], "elements": "O Si O O O O O O O O O O O Si Si Si O O Si Si O O O O Si Si O Si Si O Si O Si O O O O Si O Si Si O O O Si O O O O O Si O O O O O O O Si O Si O Si O O Si Si Si Si O O O Hf O O Hf Hf O O O O O O O O O O O O Hf O O O Hf O Hf O O O O O O Hf O Hf O O Hf Hf Hf O O Hf O O O Hf Hf O O O O Hf O Hf Hf O Hf O Hf O Hf O O Hf Hf O O O Hf O O O Hf Al O O Al O Al Ga O O O O Al Al Ga O Al O O O O", "tags": "01100111000100001100110111110001100100111000001010010110000111100011001111121122222111212221111211212221112211212222112211212122112221122211121211111111111111111111", "positions_angstrom": [[9.02, 7.674, 6.01], [7.199, 9.355, 13.737], [3.154, 7.45, 10.698], [6.569, 7.898, 8.619], [5.704, 0.952, 7.661], [9.895, 5.685, 16.996], [7.132, 6.113, 12.606], [2.329, 1.983, 9.47], [7.184, 9.766, 6.072], [5.627, 4.313, 5.443], [6.888, 3.154, 7.328], [9.258, 3.283, 12.633], [9.786, 10.264, 5.969], [10.114, 6.482, 6.348], [3.222, 9.884, 6.29], [6.782, 3.162, 5.7], [10.305, 8.267, 12.475], [3.367, 9.276, 12.666], [4.653, 4.762, 6.709], [9.652, 3.538, 5.984], [5.684, 6.013, 10.364], [0.698, 6.925, 10.289], [3.261, 10.345, 7.842], [5.752, 2.699, 9.69], [5.823, 5.506, 11.921], [2.172, 6.49, 9.817], [2.187, 9.904, 10.199], [9.985, 7.213, 11.304], [9.175, 4.836, 8.606], [6.327, 1.685, 5.209], [5.993, 0.391, 6.137], [7.242, 10.094, 9.964], [3.314, 9.033, 11.063], [0.166, 2.249, 5.842], [3.303, 5.57, 6.285], [9.888, 5.737, 12.044], [5.41, 5.811, 7.675], [2.508, 6.942, 6.702], [4.737, 9.574, 10.483], [5.275, 2.656, 11.232], [7.846, 8.717, 9.337], [2.224, 7.022, 8.294], [3.272, 8.268, 6.209], [9.987, 6.098, 7.94], [8.67, 9.215, 6.5], [1.891, 0.118, 5.668], [8.717, 7.791, 10.385], [4.352, 3.371, 7.546], [5.768, 1.175, 11.721], [10.084, 5.055, 5.537], [0.534, 0.724, 6.372], [9.636, 4.206, 10.006], [1.067, 7.062, 5.99], [1.083, 3.481, 11.467], [6.012, 3.87, 11.983], [8.748, 9.251, 8.121], [8.274, 3.358, 5.128], [9.363, 3.619, 7.567], [5.638, 2.512, 8.134], [3.693, 2.962, 11.363], [6.09, 10.196, 11.092], [4.589, 5.916, 12.919], [10.083, 4.161, 11.57], [4.597, 10.316, 5.569], [0.81, 0.624, 8.001], [6.348, 6.304, 8.875], [2.364, 3.304, 10.474], [2.439, 4.238, 15.602], [2.168, 0.381, 8.891], [7.698, 5.417, 8.87], [6.71, 9.211, 12.218], [2.502, 4.864, 9.85], [0.171, 7.49, 17.6], [7.735, 2.305, 15.196], [8.766, 8.401, 17.344], [1.881, 0.731, 22.439], [1.899, 10.301, 18.765], [2.047, 6.552, 17.77], [3.63, 7.13, 22.871], [3.63, 9.937, 22.812], [7.129, 9.939, 22.819], [7.132, 1.88, 22.87], [3.631, 4.687, 22.817], [0.042, 6.152, 19.248], [7.119, 3.525, 19.205], [7.325, 5.943, 18.465], [8.871, 4.734, 20.863], [1.761, 9.011, 17.09], [8.88, 7.455, 21.056], [8.88, 0.733, 22.442], [5.379, 9.982, 20.858], [7.058, 8.778, 19.172], [4.958, 6.451, 17.977], [5.45, 10.219, 18.687], [0.159, 8.859, 19.176], [1.881, 5.982, 22.444], [8.972, 0.723, 16.931], [6.382, 6.498, 15.484], [8.87, 9.982, 20.857], [10.224, 2.346, 15.248], [7.128, 4.69, 22.825], [5.38, 4.734, 20.862], [5.382, 0.732, 22.443], [3.224, 2.907, 15.174], [8.978, 4.853, 18.742], [3.529, 8.836, 19.11], [3.63, 1.878, 22.869], [0.131, 3.318, 21.344], [0.094, 2.302, 17.364], [1.738, 4.892, 18.827], [1.878, 4.729, 20.861], [8.825, 5.113, 14.657], [3.632, 8.567, 21.341], [1.881, 2.203, 21.052], [5.381, 7.455, 21.058], [1.878, 9.978, 20.856], [3.592, 7.719, 17.238], [7.149, 2.201, 17.212], [0.128, 9.937, 22.809], [0.132, 7.13, 22.869], [5.652, 0.804, 16.828], [0.098, 0.847, 18.856], [0.131, 8.567, 21.339], [3.694, 0.884, 18.585], [7.131, 3.323, 21.346], [8.86, 10.056, 18.684], [7.132, 7.131, 22.872], [3.631, 3.318, 21.343], [0.211, 3.523, 19.161], [5.448, 4.645, 18.71], [0.132, 1.878, 22.868], [8.879, 5.984, 22.447], [5.383, 2.205, 21.058], [7.21, 0.816, 18.817], [6.86, 7.508, 17.366], [5.382, 5.983, 22.447], [8.881, 2.206, 21.055], [0.13, 4.688, 22.814], [5.851, 9.424, 14.567], [3.898, 1.711, 16.613], [3.579, 4.0, 19.208], [1.881, 7.452, 21.054], [3.57, 5.376, 15.882], [7.13, 8.572, 21.343], [10.364, 5.716, 15.288], [5.355, 8.831, 17.229], [5.37, 3.283, 17.199], [9.956, 8.592, 14.124], [1.788, 1.105, 16.971], [7.628, 6.34, 14.203], [4.613, 6.273, 14.674], [8.861, 3.347, 17.398], [8.182, 8.054, 14.234], [1.712, 3.775, 17.075], [0.131, 7.449, 15.328], [8.939, 3.339, 14.335], [9.13, 0.894, 15.149], [1.652, 10.275, 15.645], [3.74, 7.877, 15.185], [4.153, 9.337, 14.223], [0.066, 10.122, 14.845], [8.308, 10.48, 13.928], [1.215, 4.808, 14.744], [3.396, 0.093, 15.238]]}, "structure_after_r2SCAN": {"cell_angstrom": [10.5, 10.5, 28.0], "elements": "O Si O O O O O O O O O O O Si Si Si O O Si Si O O O O Si Si O Si Si O Si O Si O O O O Si O Si Si O O O Si O O O O O Si O O O O O O O Si O Si O Si O O Si Si Si Si O O O Hf O O Hf Hf O O O O O O O O O O O O Hf O O O Hf O Hf O O O O O O Hf O Hf O O Hf Hf Hf O O Hf O O O Hf Hf O O O O Hf O Hf Hf O Hf O Hf O Hf O O Hf Hf O O O Hf O O O Hf Al O O Al O Al Ga O O O O Al Al Ga O Al O O O O", "tags": "01100111000100001100110111110001100100111000001010010110000111100011001111121122222111212221111211212221112211212222112211212122112221122211121211111111111111111111", "positions_angstrom": [[9.02, 7.674, 6.01], [7.046, 9.377, 13.607], [3.142, 7.441, 10.687], [6.569, 7.898, 8.619], [5.704, 0.952, 7.661], [9.821, 5.677, 16.809], [7.005, 6.164, 12.5], [2.332, 1.965, 9.502], [7.184, 9.766, 6.072], [5.627, 4.313, 5.443], [6.888, 3.154, 7.328], [9.161, 3.298, 12.522], [9.786, 10.264, 5.969], [10.114, 6.482, 6.348], [3.222, 9.884, 6.29], [6.782, 3.162, 5.7], [10.248, 8.299, 12.404], [3.331, 9.343, 12.557], [4.653, 4.762, 6.709], [9.652, 3.538, 5.984], [5.603, 5.959, 10.299], [0.691, 6.897, 10.284], [3.261, 10.345, 7.842], [5.737, 2.681, 9.694], [5.732, 5.468, 11.843], [2.167, 6.473, 9.803], [2.106, 9.871, 10.162], [9.961, 7.211, 11.258], [9.175, 4.836, 8.606], [6.327, 1.685, 5.209], [5.993, 0.391, 6.137], [7.236, 10.093, 9.968], [3.273, 9.037, 10.971], [0.166, 2.249, 5.842], [3.303, 5.57, 6.285], [9.856, 5.752, 12.044], [5.41, 5.811, 7.675], [2.508, 6.942, 6.702], [4.663, 9.608, 10.338], [5.25, 2.634, 11.225], [7.837, 8.72, 9.32], [2.224, 7.022, 8.294], [3.272, 8.268, 6.209], [9.987, 6.098, 7.94], [8.67, 9.215, 6.5], [1.891, 0.118, 5.668], [8.69, 7.772, 10.356], [4.352, 3.371, 7.546], [5.709, 1.136, 11.703], [10.084, 5.055, 5.537], [0.534, 0.724, 6.372], [9.681, 4.226, 9.986], [1.067, 7.062, 5.99], [1.075, 3.489, 11.494], [6.0, 3.846, 11.979], [8.748, 9.251, 8.121], [8.274, 3.358, 5.128], [9.363, 3.619, 7.567], [5.638, 2.512, 8.134], [3.676, 2.964, 11.381], [6.005, 10.181, 11.002], [4.455, 5.842, 12.798], [10.08, 4.179, 11.546], [4.597, 10.316, 5.569], [0.81, 0.624, 8.001], [6.348, 6.304, 8.875], [2.35, 3.299, 10.486], [2.239, 4.315, 15.376], [2.168, 0.381, 8.891], [7.698, 5.417, 8.87], [6.493, 9.117, 12.134], [2.488, 4.85, 9.854], [-0.042, 7.564, 17.397], [7.525, 2.341, 14.974], [8.544, 8.464, 17.15], [1.634, 0.843, 22.205], [1.662, 10.397, 18.54], [1.844, 6.668, 17.634], [3.384, 7.242, 22.637], [3.383, 10.049, 22.578], [6.882, 10.051, 22.585], [6.885, 1.992, 22.636], [3.384, 4.8, 22.583], [-0.217, 6.254, 19.057], [6.873, 3.621, 18.983], [7.105, 6.01, 18.193], [8.624, 4.846, 20.629], [1.554, 9.1, 16.87], [8.633, 7.568, 20.822], [8.633, 0.846, 22.208], [5.132, 10.094, 20.624], [6.82, 8.878, 18.958], [4.742, 6.574, 17.812], [5.211, 10.335, 18.469], [-0.061, 8.96, 18.951], [1.634, 6.094, 22.21], [8.732, 0.78, 16.705], [6.17, 6.571, 15.333], [8.623, 10.095, 20.624], [10.011, 2.419, 15.072], [6.882, 4.802, 22.591], [5.133, 4.846, 20.628], [5.135, 0.845, 22.209], [3.035, 2.996, 14.935], [8.748, 4.938, 18.51], [3.289, 8.949, 18.902], [3.384, 1.99, 22.635], [-0.115, 3.431, 21.11], [-0.132, 2.386, 17.141], [1.492, 4.976, 18.586], [1.632, 4.842, 20.627], [8.618, 5.158, 14.554], [3.386, 8.68, 21.107], [1.635, 2.316, 20.818], [5.134, 7.567, 20.824], [1.631, 10.091, 20.622], [3.37, 7.813, 17.044], [6.923, 2.278, 16.978], [-0.118, 10.05, 22.575], [-0.115, 7.242, 22.635], [5.407, 0.913, 16.633], [-0.142, 0.94, 18.634], [-0.116, 8.679, 21.106], [3.456, 0.992, 18.383], [6.884, 3.436, 21.112], [8.631, 10.143, 18.452], [6.885, 7.244, 22.638], [3.385, 3.431, 21.109], [-0.026, 3.61, 18.934], [5.214, 4.742, 18.468], [-0.114, 1.991, 22.634], [8.633, 6.096, 22.213], [5.136, 2.318, 20.824], [6.987, 0.91, 18.594], [6.621, 7.621, 17.171], [5.135, 6.095, 22.213], [8.634, 2.319, 20.821], [-0.117, 4.8, 22.581], [5.752, 9.544, 14.501], [3.668, 1.84, 16.419], [3.34, 4.088, 18.976], [1.634, 7.565, 20.82], [3.337, 5.469, 15.719], [6.884, 8.685, 21.11], [10.192, 5.777, 15.072], [5.115, 8.943, 17.034], [5.161, 3.4, 16.951], [9.772, 8.678, 13.992], [1.566, 1.193, 16.754], [7.446, 6.394, 14.097], [4.417, 6.323, 14.507], [8.623, 3.415, 17.183], [8.021, 8.094, 14.136], [1.522, 3.832, 16.846], [-0.07, 7.514, 15.191], [8.727, 3.408, 14.174], [8.94, 0.954, 14.926], [1.488, 10.364, 15.428], [3.593, 7.95, 15.003], [4.063, 9.432, 14.112], [-0.118, 10.204, 14.695], [8.181, 10.491, 13.701], [1.028, 4.877, 14.501], [3.24, 0.179, 15.087]]}, "run_times": ["melt and quench of 2 cells with the learned potential PET-MAD, 64 runs (164 atoms): 2,020 to 6,448 s each on 4 vCPUs (AMD EPYC, Intel Xeon).", "r²SCAN relaxation, 128 runs (164 atoms): 102 to 666 s each on 16 vCPUs (AMD EPYC, Intel Xeon).", "HSE06 single point, 4 runs (164 atoms): 408 to 1,128 s each on 16 vCPUs (AMD EPYC, Intel Xeon)."]}